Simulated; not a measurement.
{"series": "an adatom's exchange into the top layer, as the crystal changes (dopant: Sb; face: (001)-2×1; cover: none; strain: that of growth on Si)", "what_changes": "the crystal", "about": "These values are gathered from the members' own records, and the series may have further members that aren't given here. A pair of members is compared in the methods that have both. The methods disagree on it if two put it in opposite orders, each by more than any stated margin, and it's otherwise too close to tell if one is within that margin. Signs are counted likewise. A percentage is null where the mean size is within the margin. Agreement between methods doesn't show that they're right.", "quantities": [{"quantity": "the barrier from the lowest earlier minimum on the surface to the saddle, in eV", "methods_and_checks": ["Plane-wave PAW DFT on slabs in the DFT code, with no zero-point terms. A learned potential proposed the structures, r²SCAN+rVV10 converged them, and any other method is a single point on those. This sort of step hasn't been checked against measurements. Where 17 of our saddles' energies from the gas were set against experiments, mostly for small molecules on silicon and metals, r²SCAN+rVV10 was off by 0.38 eV on average (70% of their mean size), and too low in 16. On the same structures the error was 0.30 eV (55%) in rev-vdW-DF2, 0.28 eV (51%) in RPBE. RPBE has no dispersion term, so can put a state that dispersion binds, as it does a large adsorbed molecule, far too high. The methods' agreement is therefore also counted without it."], "members": [{"member": "Si", "note": "Its own record lists a doubt. ", "r²SCAN+rVV10": 1.24, "HSE06-D3(BJ)": 1.06, "rev-vdW-DF2": 0.98, "RPBE": 1.21}, {"member": "Si₀.₅Ge₀.₅", "note": "Its own record lists a doubt. ", "r²SCAN+rVV10": 1.32, "HSE06-D3(BJ)": 1.26, "rev-vdW-DF2": 1.03, "RPBE": 1.08}, {"member": "Si₀.₇₅Ge₀.₂₅", "note": "Its own record lists a doubt. ", "r²SCAN+rVV10": 1.26, "HSE06-D3(BJ)": 1.17, "rev-vdW-DF2": 1.08, "RPBE": 1.31}], "agreement": {"margin": 0.03, "all methods but RPBE": {"on_each_member's_sign": {"agree": 3, "disagree": 0}, "on_each_pair's_order": {"agree": 1, "disagree": 1, "too_close_to_tell": 1}}, "all methods": {"on_each_member's_sign": {"agree": 3, "disagree": 0}, "on_each_pair's_order": {"agree": 0, "disagree": 2, "too_close_to_tell": 1}}, "HSE06-D3(BJ) against r²SCAN+rVV10": {"on_each_member's_sign": {"agree": 3, "disagree": 0}, "on_each_pair's_order": {"agree": 2, "disagree": 0, "too_close_to_tell": 1}, "mean_difference": -0.11, "mean_absolute_difference_as_percent_of_the_mean_size": 8.6, "mean_absolute_difference_in_changes_between_members_as_percent_of_their_mean_size": 150.0}, "rev-vdW-DF2 against r²SCAN+rVV10": {"on_each_member's_sign": {"agree": 3, "disagree": 0}, "on_each_pair's_order": {"agree": 1, "disagree": 1, "too_close_to_tell": 1}, "mean_difference": -0.243, "mean_absolute_difference_as_percent_of_the_mean_size": 19.1, "mean_absolute_difference_in_changes_between_members_as_percent_of_their_mean_size": 137.5}, "RPBE against r²SCAN+rVV10": {"on_each_member's_sign": {"agree": 3, "disagree": 0}, "on_each_pair's_order": {"agree": 0, "disagree": 2, "too_close_to_tell": 1}, "mean_difference": -0.0733, "mean_absolute_difference_as_percent_of_the_mean_size": 8.4, "mean_absolute_difference_in_changes_between_members_as_percent_of_their_mean_size": 362.5}}}, {"quantity": "the largest rise on the whole way from the reactants to the products, any desorption included, in eV", "methods_and_checks": ["Plane-wave PAW DFT on slabs in the DFT code, with no zero-point terms. A learned potential proposed the structures, r²SCAN+rVV10 converged them, and any other method is a single point on those. This sort of step hasn't been checked against measurements. Where 17 of our saddles' energies from the gas were set against experiments, mostly for small molecules on silicon and metals, r²SCAN+rVV10 was off by 0.38 eV on average (70% of their mean size), and too low in 16. On the same structures the error was 0.30 eV (55%) in rev-vdW-DF2, 0.28 eV (51%) in RPBE. RPBE has no dispersion term, so can put a state that dispersion binds, as it does a large adsorbed molecule, far too high. The methods' agreement is therefore also counted without it."], "members": [{"member": "Si", "note": "Its own record lists a doubt. ", "r²SCAN+rVV10": 1.24, "HSE06-D3(BJ)": 1.06, "rev-vdW-DF2": 0.98, "RPBE": 1.21}, {"member": "Si₀.₅Ge₀.₅", "note": "Its own record lists a doubt. ", "r²SCAN+rVV10": 1.32, "HSE06-D3(BJ)": 1.26, "rev-vdW-DF2": 1.03, "RPBE": 1.08}, {"member": "Si₀.₇₅Ge₀.₂₅", "note": "Its own record lists a doubt. ", "r²SCAN+rVV10": 1.26, "HSE06-D3(BJ)": 1.17, "rev-vdW-DF2": 1.08, "RPBE": 1.31}], "agreement": {"margin": 0.03, "all methods but RPBE": {"on_each_member's_sign": {"agree": 3, "disagree": 0}, "on_each_pair's_order": {"agree": 1, "disagree": 1, "too_close_to_tell": 1}}, "all methods": {"on_each_member's_sign": {"agree": 3, "disagree": 0}, "on_each_pair's_order": {"agree": 0, "disagree": 2, "too_close_to_tell": 1}}, "HSE06-D3(BJ) against r²SCAN+rVV10": {"on_each_member's_sign": {"agree": 3, "disagree": 0}, "on_each_pair's_order": {"agree": 2, "disagree": 0, "too_close_to_tell": 1}, "mean_difference": -0.11, "mean_absolute_difference_as_percent_of_the_mean_size": 8.6, "mean_absolute_difference_in_changes_between_members_as_percent_of_their_mean_size": 150.0}, "rev-vdW-DF2 against r²SCAN+rVV10": {"on_each_member's_sign": {"agree": 3, "disagree": 0}, "on_each_pair's_order": {"agree": 1, "disagree": 1, "too_close_to_tell": 1}, "mean_difference": -0.243, "mean_absolute_difference_as_percent_of_the_mean_size": 19.1, "mean_absolute_difference_in_changes_between_members_as_percent_of_their_mean_size": 137.5}, "RPBE against r²SCAN+rVV10": {"on_each_member's_sign": {"agree": 3, "disagree": 0}, "on_each_pair's_order": {"agree": 0, "disagree": 2, "too_close_to_tell": 1}, "mean_difference": -0.0733, "mean_absolute_difference_as_percent_of_the_mean_size": 8.4, "mean_absolute_difference_in_changes_between_members_as_percent_of_their_mean_size": 362.5}}}, {"quantity": "the reaction energy, in eV", "methods_and_checks": ["Plane-wave PAW DFT on slabs in the DFT code, with no zero-point terms. A learned potential proposed the structures, r²SCAN+rVV10 converged them, and any other method is a single point on those. This sort of step hasn't been checked against measurements. Where 17 of our saddles' energies from the gas were set against experiments, mostly for small molecules on silicon and metals, r²SCAN+rVV10 was off by 0.38 eV on average (70% of their mean size), and too low in 16. On the same structures the error was 0.30 eV (55%) in rev-vdW-DF2, 0.28 eV (51%) in RPBE. RPBE has no dispersion term, so can put a state that dispersion binds, as it does a large adsorbed molecule, far too high. The methods' agreement is therefore also counted without it."], "members": [{"member": "Si", "note": "Its own record lists a doubt. ", "r²SCAN+rVV10": -0.29, "HSE06-D3(BJ)": -0.34, "rev-vdW-DF2": -0.28, "RPBE": -0.1}, {"member": "Si₀.₅Ge₀.₅", "note": "Its own record lists a doubt. ", "r²SCAN+rVV10": -0.31, "HSE06-D3(BJ)": -0.28, "rev-vdW-DF2": -0.33, "RPBE": -0.32}, {"member": "Si₀.₇₅Ge₀.₂₅", "note": "Its own record lists a doubt. ", "r²SCAN+rVV10": -0.28, "HSE06-D3(BJ)": -0.32, "rev-vdW-DF2": -0.25, "RPBE": -0.07}], "agreement": {"margin": 0.03, "all methods but RPBE": {"on_each_member's_sign": {"agree": 3, "disagree": 0}, "on_each_pair's_order": {"agree": 0, "disagree": 2, "too_close_to_tell": 1}}, "all methods": {"on_each_member's_sign": {"agree": 3, "disagree": 0}, "on_each_pair's_order": {"agree": 0, "disagree": 2, "too_close_to_tell": 1}}, "HSE06-D3(BJ) against r²SCAN+rVV10": {"on_each_member's_sign": {"agree": 3, "disagree": 0}, "on_each_pair's_order": {"agree": 0, "disagree": 0, "too_close_to_tell": 3}, "mean_difference": -0.02, "mean_absolute_difference_as_percent_of_the_mean_size": 13.6, "mean_absolute_difference_in_changes_between_members_as_percent_of_their_mean_size": null}, "rev-vdW-DF2 against r²SCAN+rVV10": {"on_each_member's_sign": {"agree": 3, "disagree": 0}, "on_each_pair's_order": {"agree": 0, "disagree": 0, "too_close_to_tell": 3}, "mean_difference": 0.00667, "mean_absolute_difference_as_percent_of_the_mean_size": 6.8, "mean_absolute_difference_in_changes_between_members_as_percent_of_their_mean_size": null}, "RPBE against r²SCAN+rVV10": {"on_each_member's_sign": {"agree": 3, "disagree": 0}, "on_each_pair's_order": {"agree": 0, "disagree": 0, "too_close_to_tell": 3}, "mean_difference": 0.13, "mean_absolute_difference_as_percent_of_the_mean_size": 46.6, "mean_absolute_difference_in_changes_between_members_as_percent_of_their_mean_size": null}}}]}